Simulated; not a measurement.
{"formula": "Mg3Co2Ga7", "space_group": "C2/c", "property": "electron–phonon coupling and superconductivity", "method": {"name": "Harmonic phonons and their coupling to the electrons by linear response in PBEsol, without spin–orbit coupling, and then the isotropic Eliashberg equations, with an assumed μ* of 0.13, the conventional value (arXiv:cond-mat/9604124), which we take at the phonons' root mean square energy", "program": "dft", "known_error": "In our tests on 33 superconductors, which were without spin–orbit coupling, it missed the measured transition temperatures by a factor of about two on average, and 19 values of λ that are inferred from experiment by a factor of 1.4."}, "notes": ["The mesh of phonons stands for a supercell 12 Å wide. The electrons' smearing of 0.4 eV, with which the phonons were calculated, can hide a weak charge-density wave. For the sums over the Fermi surface, the phonons and their coupling were interpolated onto a much denser mesh.", "The anisotropic transition temperature is from equations that let the gap vary over the Fermi surface, and follow the density of states away from the Fermi level.", "With an eighth of the points on the mesh for the Fermi surface, λ comes out within 1%. The full mesh's density of states is within 3% of the converged one. The phonons' own mesh wasn't refined. At q = (0, 0, 0.5), q = (0, 1, 0.5) and q = (0.5, 0.5, 0) in the reciprocal axes of the cell that is given, where a distortion would double the primitive cell, the phonons are merely interpolated, so an instability there could be missed.", "A transition temperature of zero means that none was found down to 0.1 K.", "It's in PBEsol since the DFT code's linear response in r²SCAN, as we've set it up, could have outlasted the time that we give a run."], "values": {"electron_phonon_coupling_lambda": 0.35, "lambda_by_the_element_that_moves": {"Mg": 0.06, "Co": 0.04, "Ga": 0.24}, "three_lowest_branches_share_of_lambda_percent": 9, "most_strongly_coupled_share_of_the_zone_that_gives_half_of_lambda_percent": 48, "superconducting_temperature_K": 0.0, "superconducting_temperature_at_other_mu_star_K": {"0.10": 0.3, "0.16": 0}, "superconducting_temperature_anisotropic_K": 0.11, "sommerfeld_coefficient_with_phonon_enhancement_mJ_per_K2_per_mol_of_formula_units": 14, "states_of_both_spins_at_fermi_level_per_eV_per_atom": 0.38, "plasma_energy_eV": 3.2, "root_mean_square_fermi_speed_1e6_m_per_s": 0.41, "coupling_weighted_logarithmic_mean_phonon_energy_meV": 16, "coupling_weighted_root_mean_square_phonon_energy_meV": 19, "lambda_times_mean_square_phonon_energy_meV2": 120, "phonon_energy_below_which_half_of_lambda_lies_meV": 16, "highest_phonon_energy_meV": 38}, "structure": {"cell": {"a": 8.99, "b": 9.373, "c": 9.265, "beta": 93.75}, "sites": [["Mg", "4e", 0, 0.1481, 0.25], ["Mg", "8f", 0.1928, 0.4455, 0.3043], ["Co", "8f", 0.242, 0.2741, 0.8554], ["Ga", "4e", 0, 0.7679, 0.25], ["Ga", "8f", 0.0655, 0.3709, 0.0178], ["Ga", "8f", 0.1236, 0.0679, 0.9729], ["Ga", "8f", 0.2222, 0.3334, 0.6018]], "relaxed_in": "r²SCAN", "starting_structure": "a calculated one from the Materials Project"}, "ground_state": {"method": "r²SCAN", "program": "dft", "energy_above_hull_meV_per_atom": 0, "magnetic_order": "none"}, "notes_on_the_results": {"notes": ["The values aren't for the structure given, but for the one to which it relaxes again in PBEsol, where its volume is 0.8% smaller."]}, "run_times": {"this_property": ["PBEsol single point (24 atoms, 30 k-points): 20 s on 4 vCPUs (Intel Xeon).", "PBEsol single point (24 atoms, 256 k-points): 27 s on 16 vCPUs (AMD EPYC).", "PBEsol relaxation (24 atoms, 100 k-points, 6 steps): 21 s on 16 vCPUs (AMD EPYC).", "PBEsol DFPT electron–phonon coupling with its ground state, Boltzmann resistivity and Eliashberg equations (24 atoms, 108 k-points, 4-point q-mesh, 2,048-point fine k- and q-mesh): 2.6 h on 60 vCPUs (Intel Xeon).", "Together these used 155 vCPU-hours."]}}